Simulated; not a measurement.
{"formula": "BeSO4", "space_group": "I-4", "property": "relaxed structure and ground state", "method": {"name": "r²SCAN+rVV10", "program": "dft", "in_general": "The crystal is relaxed with density functional theory in a plane-wave PAW code, using r²SCAN+rVV10, with spin. That is r²SCAN, a meta-GGA functional, with the nonlocal rVV10 term for dispersion forces. DFT starts from a learned potential's guess (PET-MAD or PET-OMat) where that lies near the starting structure, and from the starting structure too where the guess goes far. A few collinear magnetic orders are tried wherever a moment survives, and the relaxation keeps the starting symmetry unless such an order lowers it. All this is at 0 K, for perfectly ordered crystals, without zero-point energy, spin–orbit coupling or a Hubbard U."}, "structure": {"cell": {"a": 4.422, "c": 6.913}, "sites": [["Be", "2a", 0, 0, 0], ["S", "2c", 0, 0.5, 0.25], ["O", "8g", 0.146, 0.2665, 0.13]], "relaxed_in": "r²SCAN+rVV10", "starting_structure": "a measured one from the Crystallography Open Database", "before_relaxation": {"space_group": "I-4", "cell": {"a": 4.49, "c": 6.9}, "sites": [["Be", "2a", 0, 0, 0], ["S", "2c", 0, 0.5, 0.25], ["O", "8g", 0.128, 0.266, 0.12]]}}, "values": {"volume_Å3_per_atom": 11.26, "density_g_per_cm3": 2.58, "formation_energy_eV_per_atom": -2.019, "cohesive_energy_eV_per_atom": 5.08, "band_gap_eV": 7.86, "least_direct_gap_eV": 8.14, "magnetic_order": "none"}, "measured": ["Measured at an unlisted temperature: a = 4.490 Å and c = 6.900 Å (Tschermaks Mineralogische und Petrographische Mitteilungen 5, 227, 1955; COD 1528540). The relaxed volume is 2.8% smaller. In the measured cell, the relaxed fractional coordinates put every atom within 0.11 Å of its measured place. One Be atom's 4 nearest O in the measured crystal lie at a mean of 1.56 Å, and in the relaxed one the same atoms lie at a mean of 1.62 Å. Either the calculation or the measurement may be at fault, since published coordinates are often much less sure than the cell."], "notes_on_the_results": {"notes": ["Relaxed BeSO₄: space group I-4, 6 atoms in the primitive cell, 11.26 Å³ per atom, 2.58 g/cm³", "Neighbours: Be has 4 O at 1.62 Å [BeO₄ tetrahedron]. S has 4 O at 1.47 Å. O has 1 S at 1.47 Å and 1 Be at 1.62 Å.", "Formation energy: −2.019 eV per atom, from hcp Be (space group P6_3/mmc), orthorhombic S₈ (space group Fddd) and O₂ molecules.", "Cohesive energy: 5.08 eV per atom, from free atoms. The elements' own are Be 3.89, S 3.08, O 2.85. The calculated values leave out spin–orbit coupling, which hardly changes the cohesive energy of this crystal, though the value then rounds to 5.07. That estimate has only the changes in the elements' own cohesive energies.", "Magnetism: no moments survive from a start with parallel spins.", "Band gap (r²SCAN+rVV10): 7.86 eV, indirect, from the zone-boundary point k = (0.5, 0, 0.5) to Γ. The least direct gap is 8.14 eV, at Γ. Here k is in the reciprocal axes of the conventional cell."]}, "run_times": {"this_calculation": ["r²SCAN+rVV10 single point, 2 runs (6 atoms): 4 s (5×5×5 k-mesh, spin-polarised) and 5 s (576 k-points) on 4 vCPUs (AMD EPYC).", "r²SCAN+rVV10 relaxation (6 atoms, 5×5×5 k-mesh, 8 steps): 6 s on 4 vCPUs (AMD EPYC).", "r²SCAN+rVV10 single point with band energies, 3 runs (6 atoms, 5×5×5 k-mesh): from 3 s (bands at 25 k-points) to 5 s (bands at 126 k-points) on 4 vCPUs (AMD EPYC), summing to 11 s.", "Together these used 1.7 vCPU-minutes."]}}